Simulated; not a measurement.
{"formula": "Ag3SiCl2F6", "space_group": "C2/m", "property": "Bader charges", "method": {"name": "r²SCAN, with Bader's analysis of the density", "program": "our DFT code", "known_error": "In our tests on over 100 crystals, our DFT code's and VASP's mean charges of an element differed by 0.01 e in the median, and by about 0.3 e at most, in perchlorates, where our DFT code's match a calculation with all the electrons."}, "notes": ["Sites are numbered by element in the order of the structure's list, and are given only where an element's atoms differ by 0.05 e or more.", "A Bader charge is not an oxidation state: in a salt it's usually smaller, and in an alloy it also counts how the atoms share the space.", "Our own script averages the atoms' charges, and gives any maximum of the density on a bond between two like atoms of a non-metal or metalloid to those atoms.", "Electrons between the atoms, as in an electride, count as an atom's unless the density has a maximum there.", "The remaining notes are on the crystal's structure and ground state.", "Without a U, r²SCAN can turn an insulating oxide or halide with moments into a metal.", "r²SCAN can give a metal moments that are too large, or that the real one lacks, and can choose the wrong order."], "caution": "The crystal's structure or ground state is in some doubt; see the notes after the results.", "structure": {"cell": {"a": 12.579, "b": 6.202, "c": 4.691, "beta": 88.7}, "sites": [["Ag", "2a", 0, 0, 0], ["Ag", "4f", 0.25, 0.25, 0.5], ["Si", "2d", 0, 0.5, 0.5], ["Cl", "4i", 0.1879, 0, 0.1254], ["F", "4i", 0.3917, 0, 0.7165], ["F", "8j", 0.0579, 0.3039, 0.6999]], "relaxed_in": "r²SCAN", "starting_structure": "a calculated one from the Alexandria database"}, "values": {"mean_charges_e": {"Ag": 0.85, "Si": 3.41, "Cl": -0.44, "F": -0.85}, "charges_of_unlike_sites_e": {"Ag1": 0.98, "Ag2": 0.79}, "mean_basin_volumes_Å3": {"Ag": 18.0, "Si": 2.3, "Cl": 24.0, "F": 13.1}}, "ground_state": {"method": "r²SCAN", "program": "our DFT code", "energy_above_hull_meV_per_atom": 0, "magnetic_order": "ferromagnetic", "kind_of_order_is_decided_in_this_method": false}, "notes_on_the_results": {"notes": ["The remaining notes are on the crystal's structure and ground state.", "The magnetic order is undecided, since the lowest states are too close to rank with confidence.", "The ground state's Fermi level lies about 0.5 eV below a gap of about 2.7 eV, with 1 hole between them for every 12 atoms."]}, "run_times": {"this_property": ["Our DFT code, r²SCAN single point with Bader charges (12 atoms, 576 k-points, spin-polarised): 74 s on 16 vCPUs (Intel Xeon)."]}}